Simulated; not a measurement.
{"formula": "TlCaBrCl2", "space_group": "Cmcm", "property": "refractive index and optical absorption", "method": {"name": "r²SCAN+rVV10 by independent particles, moved to HSE06's gap, without excitons, local fields, phonons or spin–orbit coupling", "program": "dft", "known_error": "In our tests on 54 crystals with direct gaps over 1.2 eV, it missed the refractive index measured below the gap by 3% on average, while Abbe numbers were about a quarter too high, and absorption near the edge was often only half the measured."}, "notes": ["If p, d or f levels of Tl form a band edge, spin–orbit coupling mixes them, which can shrink the spread between polarisations.", "The onsets share the error of HSE06's gap. In our tests on ten halides of Tl or Pb, HSE06 without spin–orbit coupling missed the measured gap by 0.3 eV on average, either way.", "In our tests on five halides of Tl or Pb, HSE06's gap with the coupling was 0.4 to 1.0 eV narrower than the measured one.", "Coordinates of k are in the reciprocal axes of the conventional cell.", "The remaining notes are on the crystal's structure and ground state.", "Without spin–orbit coupling, the gap in r²SCAN+rVV10 of a halide of Tl or Pb is typically about 10% too narrow.", "With spin–orbit coupling a gap in r²SCAN+rVV10 is usually too narrow, so it needn't be nearer the real one than the gap without."], "caution": "Some of these results are doubtful; see the notes after them.", "structure": {"cell": {"a": 4.049, "b": 13.002, "c": 10.94}, "sites": [["Tl", "4c", 0, 0.243, 0.25], ["Ca", "4a", 0, 0, 0], ["Br", "4c", 0, 0.9373, 0.25], ["Cl", "8f", 0, 0.3635, 0.5431]], "relaxed_in": "r²SCAN+rVV10", "starting_structure": "a calculated one, made by putting other elements into a structure from the Materials Project or the Crystallography Open Database and relaxing it with the learned potential PET-OMat"}, "values": {"refractive_index_at_long_wavelengths": 1.92, "electronic_permittivity": 3.69, "refractive_index_at_589_nm": 1.97, "refractive_index_at_589_nm_by_polarisation": {"along a": 1.97, "along b": 2.0, "along c": 1.95}, "birefringence_at_long_wavelengths": 0.036, "birefringence_at_589_nm": 0.045, "abbe_number": 26, "onset_of_direct_absorption_at_1_per_μm_eV": 4.78, "onset_above_band_gap_eV": 0.04, "onset_of_direct_absorption_at_10_per_μm_eV": 5.45, "direct_absorption_at_589_nm_per_μm": 0, "efficiency_of_an_ideal_solar_cell_0.5_μm_thick_by_direct_absorption_percent": 0.0}, "ground_state": {"method": "r²SCAN+rVV10", "program": "dft", "energy_above_hull_meV_per_atom": 21, "magnetic_order": "none"}, "notes_on_the_results": {"notes": ["Every transition is moved up by 0.52 eV, which makes the least direct gap 4.75 eV, as in HSE06. That is also its band gap, to within 0.02 eV.", "The transition across r²SCAN+rVV10's least direct gap, at the zone-boundary point k = (0, 1, 0), is allowed: its Kane energy 2|p|²/m is 2.83 eV, as a mean over polarisations (0.00 along a, 8.5 along b and 0.00 along c).", "Some polarisation reaches 1 per μm at 4.75 eV, and at 5.48 eV all of them do, a spread of 0.73 eV. By axis, it is first reached at 5.13 eV along a, 4.75 eV along b and 5.48 eV along c.", "Up to 12 eV, the mean ε₂, smoothed by 0.1 eV, has peaks of 6.4 at 7.0 eV and 3.3 at 10.1 eV.", "Spin–orbit coupling, which is left out, narrows the least direct gap by 0.25 eV, and may move the onsets by as much."]}, "run_times": {"this_property": ["HSE06 single point with band energies (10 atoms, 24 k-points, bands at 5 k-points): 17 s on 16 vCPUs (Intel Xeon).", "r²SCAN+rVV10 single point with independent-particle optics (10 atoms, 80 k-points, 40-point k-mesh for the optics, 106 bands, k·p interpolation between the k-points): 88 s on 4 vCPUs (Intel Xeon).", "r²SCAN+rVV10 single point with independent-particle optics (10 atoms, 80 k-points, 1 k-point for the optics, 36 empty bands): 53 s on 4 vCPUs (Intel Xeon).", "Together these used 14 vCPU-minutes."]}}